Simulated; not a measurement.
{"formula": "Ni5Ga", "space_group": "C2/m", "property": "relaxed structure and formation energy", "method": {"name": "r²SCAN", "program": "dft", "known_error": "On magnetic metals in our tests, it missed measured formation enthalpies by 0.08 eV per atom and volumes by 2% on average. Its competing phases and elements may have used any of our builds. Put on one zero, their energies agreed within 0.13 meV per atom in nine of ten, but about one magnetic run in fifty ended in another state."}, "notes": ["A learned potential took the relaxation's first steps, and DFT finished it. No distortion of lower symmetry was looked for, except any that an order of spins or orbitals brings, so the crystal may be unstable against one.", "The hull is built from a list of measured and predicted phases of these elements, in the same method. Most of those were relaxed by a learned potential and then loosely by DFT, which in a few left the potential's cell as it was.", "In our tests the cohesive energies of 22 transition metals missed by 0.4 eV per atom on average, and a compound carries its elements' errors in proportion.", "The states at the Fermi level are averaged over about 0.1 eV.", "A label such as Ni1 counts that element's sites, in the structure's order.", "The formation energy is relative to ferromagnetic fcc Ni and α-Ga.", "r²SCAN can give a metal moments that are too large, or that the real one lacks, and can choose the wrong order."], "structure": {"cell": {"a": 7.814, "b": 3.532, "c": 4.971, "beta": 107.62}, "sites": [["Ni", "2a", 0, 0, 0], ["Ni", "4i", 0.3326, 0, 0.1616], ["Ni", "4i", 0.3334, 0, 0.6698], ["Ga", "2c", 0, 0, 0.5]], "relaxed_in": "r²SCAN", "before_relaxation": {"source": "a calculated one from the Alexandria database", "space_group": "C2/m", "cell": {"a": 7.906, "b": 3.571, "c": 5.03, "beta": 107.79}, "sites": [["Ni", "2a", 0, 0, 0], ["Ni", "4i", 0.3319, 0, 0.162], ["Ni", "4i", 0.3334, 0, 0.6704], ["Ga", "2c", 0, 0, 0.5]]}}, "values": {"formation_energy_eV_per_atom": -0.155, "energy_above_hull_meV_per_atom": 30, "cohesive_energy_eV_per_atom": 4.51, "band_gap_eV": 0.0, "states_at_fermi_level_per_eV_per_atom": 0.88, "unenhanced_sommerfeld_coefficient_mJ_per_K2_per_mol_of_atoms": 2.08, "density_g_per_cm3": 9.22, "volume_Å3_per_atom": 10.9, "magnetic_order": "ferromagnetic", "kind_of_order_is_decided_in_this_method": true, "net_moment_μB_per_formula_unit": 2.3, "dimensions_of_bonding": 3, "is_polar": false, "nearest_neighbours_Å": {"Ni–Ni": 2.45, "Ni–Ga": 2.48}, "neighbours": {"Ni1": "10 Ni (4 at 2.47, 2 at 2.48 and 4 at 2.49 Å) and 2 Ga at 2.49 Å [cuboctahedron]", "Ni2": "10 Ni at 2.45 to 2.52 Å and 2 Ga at 2.52 Å [cuboctahedron]", "Ni3": "9 Ni at 2.45 to 2.52 Å and 3 Ga (1 at 2.48 and 2 at 2.49 Å) [cuboctahedron]", "Ga": "12 Ni (2 at 2.48, 6 at 2.49 and 4 at 2.52 Å) [cuboctahedron]"}, "shortest_distances_of_other_pairs_Å": {"Ga–Ga": 3.53}, "lowest_mixture_of_other_formulas": [{"formula": "Ni3Ga", "space_group": "Pm-3m", "share_of_atoms": 0.667, "formation_energy_eV_per_atom": -0.278, "structure_is_from": "the Materials Project"}, {"formula": "Ni", "share_of_atoms": 0.333}], "energy_above_that_mixture_meV_per_atom": 30}, "notes_on_the_results": {"notes": ["Another structure of this formula, one from Alexandria in space group Cmmm, lies 13 meV per atom below the crystal. That structure has a formation energy of −0.168 eV per atom and 10.9 Å³ per atom, and is listed with 6 atoms in its primitive cell. On its own mesh of k-points, that structure's gap is zero in r²SCAN."]}, "run_times": {"relaxation_and_ground_state": ["The learned potential PET-OMat, first guess at the structure, which DFT may not use (6 atoms): 6 s on 4 vCPUs (Intel Xeon).", "r²SCAN single point, 8 runs (6 atoms): from 10 s (162 k-points, spin-polarised) to 31 s (648 k-points, spin-polarised, light settings) on 4 vCPUs (AMD EPYC), summing to 2.6 min.", "r²SCAN single point, 22 runs (spin-polarised): from 9 s (12 atoms, 324 k-points, light settings) to 28 s (12 atoms, 384 k-points, light settings) on 16 vCPUs, summing to 6.4 min.", "r²SCAN relaxation, 3 runs (spin-polarised, 5 steps): from 13 s (6 atoms, 576 k-points) to 27 s (6 atoms, 1,470 k-points) on 16 vCPUs (AMD EPYC), summing to 66 s.", "r²SCAN single point with band energies, 2 runs (6 atoms, 1,568 k-points, spin-polarised): 23 s (bands at 463 k-points) and 27 s (bands at 462 k-points) on 16 vCPUs (AMD EPYC).", "Together these used 2.4 vCPU-hours."]}}